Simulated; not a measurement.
{"formula": "Sr2ZnP2", "space_group": "Ibam", "property": "infrared spectrum", "method": {"name": "r²SCAN+rVV10, from the harmonic vibrations at Γ and the Born charges, with the response to a field in r²SCAN", "program": "dft", "known_error": "In our tests of r²SCAN on 200 measured infrared and Raman lines of 41 crystals, half of the frequencies were within 1.6% and nine in ten within 7%, soft ones worst, but no intensity was compared with a measurement."}, "notes": ["By symmetry, the optical modes are 4Ag + 5B1g + 3B2g + 3B3g, seen in Raman spectra alone; 2B1u + 4B2u + 4B3u, seen in infrared spectra alone; and 2Au, seen in neither.", "Only a few kinds of bond are examined in naming a mode's motion, so it may also stretch others.", "The lines are at their harmonic, transverse frequencies. Stability away from Γ wasn't calculated. Intensities are areas, averaged over directions and for a mole of the formula as it's written. A relative one has the largest as 100, and is null where symmetry forbids the line. Brackets give the direction of the field that is absorbed. Only the main shares of the kinetic energy are given."], "caution": "The crystal's structure or ground state is in some doubt; see the notes after the results.", "structure": {"cell": {"a": 6.443, "b": 12.456, "c": 6.173}, "sites": [["Sr", "8j", 0.1912, 0.3594, 0], ["Zn", "4a", 0, 0, 0.25], ["P", "8j", 0.2089, 0.1109, 0]], "relaxed_in": "r²SCAN+rVV10", "starting_structure": "a calculated one from the Open Quantum Materials Database"}, "values": {"infrared_active_lines": 10, "strongest_line_cm-1": 204, "its_intensity_km_per_mol": 912, "total_intensity_km_per_mol": 2561, "highest_polar_longitudinal_frequency_cm-1": 309, "lines": [{"frequency_cm-1": 88, "symmetry": "B3g", "relative_intensity": null, "raman_active": true, "kinetic_energy": "Sr 86%"}, {"frequency_cm-1": 88, "symmetry": "B3u (∥ a)", "relative_intensity": 0, "raman_active": false, "kinetic_energy": "Sr 82%, Zn 16%"}, {"frequency_cm-1": 98, "symmetry": "B1g", "relative_intensity": null, "raman_active": true, "kinetic_energy": "Sr 71%, Zn 25%"}, {"frequency_cm-1": 104, "symmetry": "B2u (∥ b)", "relative_intensity": 2, "raman_active": false, "kinetic_energy": "Sr 81%, Zn 18%"}, {"frequency_cm-1": 106, "symmetry": "B1g", "relative_intensity": null, "raman_active": true, "kinetic_energy": "Sr 98%"}, {"frequency_cm-1": 109, "symmetry": "B2g", "relative_intensity": null, "raman_active": true, "kinetic_energy": "Sr 56%, Zn 43%"}, {"frequency_cm-1": 109, "symmetry": "Ag", "relative_intensity": null, "raman_active": true, "kinetic_energy": "Sr 98%"}, {"frequency_cm-1": 114, "symmetry": "Au", "relative_intensity": null, "raman_active": false, "kinetic_energy": "Sr 99%"}, {"frequency_cm-1": 129, "symmetry": "B1u (∥ c)", "relative_intensity": 13, "raman_active": false, "kinetic_energy": "Zn 48%, Sr 40%"}, {"frequency_cm-1": 137, "symmetry": "Ag", "relative_intensity": null, "raman_active": true, "kinetic_energy": "Sr 97%"}, {"frequency_cm-1": 146, "symmetry": "B3g", "relative_intensity": null, "raman_active": true, "kinetic_energy": "Zn 75%"}, {"frequency_cm-1": 147, "symmetry": "B2g", "relative_intensity": null, "raman_active": true, "kinetic_energy": "Zn 50%, Sr 42%"}, {"frequency_cm-1": 151, "symmetry": "B1g", "relative_intensity": null, "raman_active": true, "kinetic_energy": "P 73%, Zn 22%"}, {"frequency_cm-1": 161, "symmetry": "B3u (∥ a)", "relative_intensity": 52, "raman_active": false, "kinetic_energy": "P 51%, Sr 41%"}, {"frequency_cm-1": 170, "symmetry": "B2u (∥ b)", "relative_intensity": 3, "raman_active": false, "kinetic_energy": "Sr 43%, Zn 42%, P 15%"}, {"frequency_cm-1": 186, "symmetry": "B1g", "relative_intensity": null, "raman_active": true, "kinetic_energy": "P 39%, Zn 36%, Sr 25%"}, {"frequency_cm-1": 187, "symmetry": "B2u (∥ b)", "relative_intensity": 29, "raman_active": false, "kinetic_energy": "P 84%, Sr 16%"}, {"frequency_cm-1": 196, "symmetry": "B3u (∥ a)", "relative_intensity": 10, "raman_active": false, "kinetic_energy": "Zn 43%, P 38%, Sr 19%"}, {"frequency_cm-1": 201, "symmetry": "Ag", "relative_intensity": null, "raman_active": true, "kinetic_energy": "P 95%"}, {"frequency_cm-1": 204, "symmetry": "B1u (∥ c)", "relative_intensity": 100, "raman_active": false, "kinetic_energy": "P 67%, Zn 31%", "motion": "stretches Zn–P"}, {"frequency_cm-1": 233, "symmetry": "B3g", "relative_intensity": null, "raman_active": true, "kinetic_energy": "P 85%", "motion": "stretches Zn–P"}, {"frequency_cm-1": 246, "symmetry": "B2g", "relative_intensity": null, "raman_active": true, "kinetic_energy": "P 91%", "motion": "stretches Zn–P"}, {"frequency_cm-1": 252, "symmetry": "B3u (∥ a)", "relative_intensity": 25, "raman_active": false, "kinetic_energy": "P 88%", "motion": "stretches Zn–P"}, {"frequency_cm-1": 253, "symmetry": "B2u (∥ b)", "relative_intensity": 48, "raman_active": false, "kinetic_energy": "P 79%, Zn 19%", "motion": "stretches Zn–P"}, {"frequency_cm-1": 261, "symmetry": "Au", "relative_intensity": null, "raman_active": false, "kinetic_energy": "P 99%", "motion": "stretches Zn–P"}, {"frequency_cm-1": 283, "symmetry": "B1g", "relative_intensity": null, "raman_active": true, "kinetic_energy": "P 82%, Zn 17%", "motion": "stretches Zn–P"}, {"frequency_cm-1": 298, "symmetry": "Ag", "relative_intensity": null, "raman_active": true, "kinetic_energy": "P 100%", "motion": "stretches Zn–P"}]}, "ground_state": {"method": "r²SCAN+rVV10", "program": "dft", "energy_above_hull_meV_per_atom": 0, "magnetic_order": "none"}, "notes_on_the_results": {"notes": ["The Born charges, as means over directions and each element's atoms, are 2.41 for Sr, 1.66 for Zn and −3.24 for P. A line's dipole needn't follow from the mean Born charges, since their principal values run from 1.27 to 2.37 for Zn.", "The remaining notes are on the crystal's structure and ground state.", "At its size, the gap in r²SCAN+rVV10 is typically 20 to 40% too narrow, by our tests, and can be under half the real one."]}, "run_times": {"this_property": ["r²SCAN+rVV10 finite-difference Γ-point phonons with their ground state (10 atoms, 96 k-points): 68 s on 16 vCPUs (Intel Xeon).", "r²SCAN DFPT permittivity and Born charges with their ground state (10 atoms, 96 k-points, further k-points of its own for the field's response): 22 s on 16 vCPUs (AMD EPYC).", "Together these used 24 vCPU-minutes."]}}